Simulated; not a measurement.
{"formula": "Sr2Rh2Al", "space_group": "C2/c", "property": "electric field gradients and quadrupole couplings", "method": {"name": "r²SCAN", "program": "dft", "known_error": "In our tests on 74 crystals, 83 quadrupole couplings of various elements lay typically 10% from the measured ones, and within 25% four times in five, though small ones can be far off."}, "notes": ["The gradients are for atoms at rest. Vzz is the tensor's principal value of largest size. A coupling is the size of eQVzz/h, for the isotope's tabulated quadrupole moment Q (Stone, IAEA, INDC(NDS)-0833, 2021)."], "caution": "Some of these results are doubtful; see the notes after them.", "structure": {"cell": {"a": 10.358, "b": 6.036, "c": 7.563, "beta": 101.68}, "sites": [["Sr", "8f", 0.1487, 0.1281, 0.1443], ["Rh", "8f", 0.1298, 0.3648, 0.5095], ["Al", "4e", 0, 0.5751, 0.25]], "relaxed_in": "r²SCAN", "starting_structure": "a calculated one, made by putting other elements into a structure from the Materials Project or the Crystallography Open Database and relaxing it with the learned potential PET-OMat"}, "values": {"sites": {"Sr": {"Vzz_1e21_V_per_m2": 7.86, "asymmetry": 0.97, "isotope": "87Sr", "quadrupole_coupling_size_MHz": 58.0, "highest_NQR_line_MHz": 8.89}, "Rh": {"Vzz_1e21_V_per_m2": -10.8, "asymmetry": 0.1}, "Al": {"Vzz_1e21_V_per_m2": -2.65, "asymmetry": 0.76, "Vzz_axis": "at 54° to its shortest bond (to Rh)", "isotope": "27Al", "quadrupole_coupling_size_MHz": 9.41, "highest_NQR_line_MHz": 2.59}}}, "ground_state": {"method": "r²SCAN", "program": "dft", "energy_above_hull_meV_per_atom": 51, "magnetic_order": "none"}, "notes_on_the_results": {"notes": ["By Löwdin's projections, Al's p orbital along the axis of Vzz holds 0.70 electrons, and the two across it 0.65 each on average. These counts move charge from anions to cations, so they compare only between sites with like neighbours, and to about 0.03 electron. In our tests an imbalance of under 0.2 electron followed the gradient poorly.", "At Sr and Rh, a coarser mesh of k-points may change the gradient by up to a quarter, or by 0.04 × 10²¹ V/m² where it is small.", "Where the asymmetry is near 1, Vzz's sign and axis say little."]}, "run_times": {"this_property": ["r²SCAN single point with electric field gradients, 2 runs (10 atoms): 18 s (864 k-points) and 31 s (1,764 k-points) on 16 vCPUs (AMD EPYC).", "r²SCAN single point (10 atoms, 384 k-points): 16 s on 16 vCPUs (AMD EPYC).", "Together these used 17 vCPU-minutes."]}}